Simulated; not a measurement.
{"fragment": "CH3N(CH)CH3", "formula": "C3H7N", "face": "θ-CuAl₂(101)", "about": "Part of a network of reactions for the thermal atomic layer deposition of CuAl2 on itself. The slab was cut from the crystal at rev-vdW-DF2's lattice (a = 6.044, c = 4.870 Å), and is 6.3 Å thick, with its lowest 42% of atoms held and Al and Cu outermost. In rev-vdW-DF2 its surface energy is 20% above that of the lowest face that was tried, (001), at chemical potentials midway between those of the film's equilibria with its two neighbouring solids. In rev-vdW-DF2's tests of this slab with Cl, CO and an adatom, a finer k-mesh than the energies' moved an energy of adsorption by up to 0.03 eV (2.5%), a wider cell (where the site was the same) by 0.01 eV (1.1%), and more held layers by 0.11 eV (10.4%), where the percentages are of those energies' mean size. By rev-vdW-DF2's static energies this ending would take up more Al even at the film's Al-poor limit, so a lone fragment here binds to a face that would probably be partly covered. The film is taken to be this form of the crystal, though it may grow in another, or be amorphous.", "method": "Plane-wave PAW DFT. rev-vdW-DF2 made the structures and vibrations, from starts that learned potentials proposed, and r²SCAN+rVV10, optB88-vdW and RPBE are single points on those structures. optB88-vdW is close kin to rev-vdW-DF2, so their agreement shows little, and RPBE has no dispersion, so it binds large fragments too weakly. A star marks what is adsorbed. Each fragment is alone in its cell on a clean face, where a film that grows is crowded and rough. Energies are electronic, with no zero-point energy unless they say so. The slab is Al48Cu24, with its lowest 30 atoms held, in a cell of 1.41 nm² by 25 Å, with a dipole correction. Its k-mesh is 2×2 shifted for structures and 3×3 shifted for energies, which are extrapolated from a Gaussian smearing of 0.2 eV. Each energy had a search for lower electronic states. rev-vdW-DF2's also tested for a magnet, and the other methods have spin only where it found one. Free molecules and solids were relaxed in rev-vdW-DF2 too, in cells and meshes of their own, and each method has one cutoff for them and the slab. Atoms count as bonded within 1.22 times the sum of their covalent radii plus 0.1 Å, and hollows of different stacking aren't told apart. Wavenumbers are with the slab held still, so by the reduced mass the stretch of a bond to one of its atoms is too low, by up to about half where that atom is much the lighter.", "search": "The learned potential PET-MAD relaxed 112 starts, which were made by docking it at random sites. It then tried 64 changes to the lowest. Another learned potential relaxed 144 more starts. DFT relaxed 5 of the proposed structures.", "known_errors": ["Against 9 binding energies of H, O and small molecules on Ru, Rh and Ir, derived from measurements, the mean absolute error was 0.33 eV (29% of the mean size) in rev-vdW-DF2, 0.49 (43%) in r²SCAN+rVV10, 0.33 (29%) in optB88-vdW and 0.29 (25%) in RPBE. In rev-vdW-DF2, all of them were too strong. RPBE's error is mostly that of NH₃ and two alkanes, which it binds too weakly or not at all. In rev-vdW-DF2, 7 differences between them of over 0.2 eV (0.61 on average) were 25% off, and 100% had the right sign. So rev-vdW-DF2 missed our pass mark (0.2 eV and 25%, with differences under 50% off and 85% right in sign). Trends between faces are barely tested. No measured case had a halogen, a precursor or a large ligand, or was on Mo or a compound.", "A random 75 early fragments were searched again, about three times as hard and from another seed. In rev-vdW-DF2 that found a state over 0.1 eV lower (3% of a mean formation energy) in 6 of them, by at most 0.8 eV. The larger ones among them had had about 50 to 65 starts on PET-MAD, where later ones have 112."], "formation_energy_eV": {"reaction": "3 CH4(g) + NH3(g) → CH3N(CH)CH3* + 4 H2(g)", "rev-vdW-DF2": 2.95, "r²SCAN+rVV10": 3.19, "optB88-vdW": 2.9, "RPBE": 4.43, "range": "1.53 eV, 45% of their mean size (0.29 eV without RPBE)", "signs": "agree"}, "in_rev-vdW-DF2": {"bonded": "C to 1 Al and 1 Cu; N to 1 Al", "bonds_to_the_slab_Å": {"C1–Al(s)": [1.97], "C1–Cu(s)": [1.99], "N3–Al(s)": [2.07]}, "own_bonds_Å": {"C1–N3": 1.5, "N3–C4": 1.48, "N3–C8": 1.48}, "bader_charge_e": -1.14, "bader_charges_e": {"C1": -0.67, "N3": -1.14, "C4": 0.28, "C8": 0.28}, "work_function_eV": {"clean": 4.6, "with_it": 4.02}, "d_band_centre_of_the_bonded_atoms_when_clean_eV": -3.3, "largest_move_of_a_slab_atom_Å": 0.31, "poses_and_their_eV_above_it_on_the_structures_mesh": [["C to 1 Al and 1 Cu; N to 1 Al", 0.0], ["C to 1 Al and 1 Cu; N to 1 Al", 0.02], ["C to 1 Al and 1 Cu", 0.05], ["C to 1 Al and 1 Cu; N to 1 Al", 0.1], ["C to 2 Al and 1 Cu; N to 1 Al", 0.12]], "structure_Å": "C1 0.00 0.00 1.20; H2 0.39 0.51 2.10; N3 -1.14 -0.90 1.56; C4 -0.69 -2.07 2.37; H5 0.05 -2.65 1.79; H6 -0.21 -1.71 3.30; H7 -1.55 -2.70 2.61; C8 -2.18 -0.17 2.33; H9 -3.01 -0.85 2.56; H10 -2.54 0.67 1.73; H11 -1.74 0.22 3.27; Cu(s) -0.49 1.22 -0.29; Al(s) 1.28 -0.71 -0.12; Al(s) -1.63 -1.29 -0.41"}, "run_times": ["a search for a fragment's poses with the learned potential PET-MAD (83 atoms): 547 s on 16 vCPUs (Intel Xeon).", "relaxations with a learned potential, and not DFT (83 atoms): 33 s on one shared H100.", "rev-vdW-DF2 relaxation of a slab, 6 runs (72 to 83 atoms): 53 to 149 s each on 16 vCPUs (AMD EPYC, Intel Xeon).", "rev-vdW-DF2 single point on a slab, with a search for lower electronic states, 4 runs (72 to 83 atoms): 18 to 524 s each on 16 vCPUs (AMD EPYC, Intel Xeon).", "r²SCAN+rVV10 single point on a slab, with a search for lower electronic states, 2 runs (72 to 83 atoms): 188 to 322 s each on 16 vCPUs (AMD EPYC, Intel Xeon).", "optB88-vdW single point on a slab, with a search for lower electronic states, 2 runs (72 to 83 atoms): 32 to 168 s each on 16 vCPUs (Intel Xeon).", "RPBE single point on a slab, with a search for lower electronic states, 2 runs (72 to 83 atoms): 27 to 89 s each on 16 vCPUs (AMD EPYC, Intel Xeon).", "rev-vdW-DF2 force constants of an adsorbate by finite differences in the DFT code, 2 runs (83 atoms): 549 to 1,056 s each on 16 vCPUs (Intel Xeon)."]}